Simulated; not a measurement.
{"formula": "In3Bi", "space_group": "I4/mmm", "property": "orbital make-up of the electronic states", "method": {"name": "r²SCAN+rVV10, with Löwdin's projections of the states", "program": "our DFT code", "known_error": "In our tests on 61 crystals, our DFT code and VASP agreed within 0.05 eV on a centre and 1 point on a share nine times in ten, but another choice of orbitals often changes a share by 10 to 60% of itself, and typically moves a centre by 0.1 eV, or by 0.3 for an early metal's d and 0.7 for a metal's p."}, "notes": ["Our DFT code projects the states on free atoms' orbitals, made orthogonal by Löwdin's method, and our own script averages over energy, so counts and shares are approximate.", "A shell's centre is the mean energy of the middle 80% of its filled states, over all its element's atoms, and its marks are the means around their 10% and 90% points. Its count includes its share of the bonds, so a formally empty shell has one too.", "Energies are from the Fermi level, and states are counted down to −17 eV. A shell may have gaps between its marks, so its centre is a mean and needn't be a level. Weight in a distant band can pull a mark far out, and the centre too.", "Densities of states are of both spins, and are converged to about 5%, except beside narrow peaks and in dips. Those at the Fermi level are averaged over about 0.1 eV, so beside a steep edge they take in its tail.", "The rest of the states lies in shells that aren't named, such as most elements' outer s, or in no orbital, as between the atoms.", "These states are calculated without spin–orbit coupling, which would split Bi 6p and In 5p."], "values": {"filled_shells": {"In 5s": {"electrons_per_atom": 1.4, "centre_eV": -4.45, "lower_mark_eV": -7.6, "upper_mark_eV": -0.9}, "In 5p": {"electrons_per_atom": 1.6, "centre_eV": -3.77, "lower_mark_eV": null, "upper_mark_eV": -0.7}, "Bi 6s": {"electrons_per_atom": 1.8, "centre_eV": -10.61, "lower_mark_eV": -11.9, "upper_mark_eV": -4.2}, "Bi 6p": {"electrons_per_atom": 3.0, "centre_eV": -2.96, "lower_mark_eV": -6.9, "upper_mark_eV": -0.6}}, "states_at_the_fermi_level_per_eV_per_atom": 0.43, "mean_states_per_eV_per_atom_in_ranges_from_the_fermi_level": {"−1.5 to 0 eV": 0.46, "−0.3 to 0 eV": 0.4, "0 to 0.3 eV": 0.45, "0 to 1.5 eV": 0.49}, "shares_at_the_fermi_level_percent": {"In 5p": 48, "Bi 6p": 25, "In 5s": 22, "Bi 6s": 3, "the rest": 3}, "states_at_the_fermi_level_per_eV_per_atom_of_its_element": {"In 5s": 0.13, "In 5p": 0.27, "Bi 6s": 0.049, "Bi 6p": 0.42}}, "structure": {"cell": {"a": 4.908, "c": 9.187}, "sites": [["In", "2a", 0, 0, 0], ["In", "4d", 0, 0.5, 0.25], ["Bi", "2b", 0, 0, 0.5]], "relaxed_in": "r²SCAN+rVV10", "starting_structure": "a calculated one from the Alexandria database"}, "ground_state": {"method": "r²SCAN+rVV10", "program": "our DFT code", "energy_above_hull_meV_per_atom": 56, "magnetic_order": "none"}, "notes_on_the_results": {"notes": ["Part of In 5p lies far down, among the s bands, which pull its lower mark down to −9.8 eV, so that isn't given as a value.", "Within 1.5 eV of the Fermi level the density of states, per eV and atom and averaged over about 0.1 eV, is highest (0.60) at +0.75 eV. Within 1.5 eV of the Fermi level it is lowest (0.39) at −0.25 eV."]}, "run_times": {"this_property": ["Our DFT code, r²SCAN+rVV10 single point with density of states (4 atoms, 8×8×8 k-mesh, 15×15×15 k-mesh for the density of states): 21 s on 4 vCPUs (AMD EPYC)."]}}